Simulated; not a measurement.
{"formula": "Y2Ti4Ga3C3", "space_group": "C2/c", "property": "orbital make-up of the electronic states", "method": {"name": "r²SCAN, with Löwdin's projections of the states", "program": "our DFT code", "known_error": "In our tests on 61 crystals, our DFT code and VASP agreed within 0.05 eV on a centre and 1 point on a share nine times in ten, but another choice of orbitals often changes a share by 10 to 60% of itself, and typically moves a centre by 0.1 eV, or by 0.3 for an early metal's d and 0.7 for a metal's p."}, "notes": ["Our DFT code projects the states on free atoms' orbitals, made orthogonal by Löwdin's method, and our own script averages over energy, so counts and shares are approximate.", "A shell's centre is the mean energy of the middle 80% of its filled states, over all its element's atoms, and its marks are the means around their 10% and 90% points. Its count includes its share of the bonds, so a formally empty shell has one too.", "Energies are from the Fermi level, and states are counted down to −17 eV. A shell may have gaps between its marks, so its centre is a mean and needn't be a level. Weight in a distant band can pull a mark far out, and the centre too.", "Densities of states are of both spins, and are converged to about 5%, except beside narrow peaks and in dips. Those at the Fermi level are averaged over about 0.1 eV, so beside a steep edge they take in its tail.", "The rest of the states lies in shells that aren't named, such as most elements' outer s, or in no orbital, as between the atoms. Most metals' empty p shells aren't projected on, so their neighbours' counts and shares take in part of that weight.", "The d shell of Y is wide enough to take in part of the neighbours' states, so its weight in the filled states and at the Fermi level can be too high."], "values": {"filled_shells": {"Y 4d": {"electrons_per_atom": 2.1, "centre_eV": null, "lower_mark_eV": null, "upper_mark_eV": -0.6}, "Ti 3d": {"electrons_per_atom": 2.7, "centre_eV": -2.31, "lower_mark_eV": null, "upper_mark_eV": -0.5}, "Ga 4s": {"electrons_per_atom": 1.1, "centre_eV": -6.56, "lower_mark_eV": -9.0, "upper_mark_eV": -3.0}, "Ga 4p": {"electrons_per_atom": 2.4, "centre_eV": -2.73, "lower_mark_eV": null, "upper_mark_eV": -0.8}, "C 2p": {"electrons_per_atom": 3.3, "centre_eV": -3.05, "lower_mark_eV": -4.3, "upper_mark_eV": -1.9}}, "states_at_the_fermi_level_per_eV_per_atom": 0.35, "mean_states_per_eV_per_atom_in_ranges_from_the_fermi_level": {"−1.5 to 0 eV": 0.48, "−0.3 to 0 eV": 0.26, "0 to 0.3 eV": 0.39, "0 to 1.5 eV": 0.51}, "shares_at_the_fermi_level_percent": {"Ti 3d": 61, "Y 4d": 19, "Ga 4p": 10, "C 2p": 4, "Ga 4s": 1, "the rest": 4}, "states_at_the_fermi_level_per_eV_per_atom_of_its_element": {"Y 4d": 0.4, "Ti 3d": 0.64, "Ga 4s": 0.014, "Ga 4p": 0.15, "C 2p": 0.06}}, "structure": {"cell": {"a": 9.577, "b": 5.539, "c": 14.081, "beta": 103.35}, "sites": [["Y", "8f", 0.0419, 0.0816, 0.8834], ["Ti", "8f", 0.1095, 0.4084, 0.0786], ["Ti", "8f", 0.2277, 0.4201, 0.4214], ["Ga", "4e", 0, 0.4301, 0.25], ["Ga", "8f", 0.2434, 0.1586, 0.2505], ["C", "4c", 0.25, 0.25, 0], ["C", "8f", 0.0881, 0.2643, 0.5001]], "relaxed_in": "r²SCAN", "starting_structure": "a calculated one from the Open Quantum Materials Database"}, "ground_state": {"method": "r²SCAN", "program": "our DFT code", "energy_above_hull_meV_per_atom": 58, "magnetic_order": "none"}, "notes_on_the_results": {"notes": ["Part of Y 4d lies far down, among the s bands, which pull its lower mark down to −8.6 eV, and can pull its centre too, which comes out at −2.81 eV, so neither is given as a value.", "Part of Ti 3d lies far down, among the s bands, which pull its lower mark down to −6.3 eV, so that isn't given as a value.", "Part of Ga 4p lies far down, among the s bands, which pull its lower mark down to −7.2 eV, so that isn't given as a value.", "Within 1.5 eV of the Fermi level the density of states, per eV and atom and averaged over about 0.1 eV, is highest (0.70) at −0.90 eV. Within 1.5 eV of the Fermi level it is lowest (0.23) at −0.25 eV."]}, "run_times": {"this_property": ["Our DFT code, r²SCAN single point with density of states (24 atoms, 8×8×8 k-mesh, 14×14×14 k-mesh for the density of states): 11 min on 16 vCPUs (Intel Xeon)."]}}